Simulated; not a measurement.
{"formula": "NaBaP", "space_group": "P-62m", "property": "electronic permittivity and Born charges", "method": {"name": "HSE06 perturbation theory, with the ions held, on the structure from r²SCAN+rVV10", "program": "dft", "known_error": "In our tests of HSE06 on 19 crystals without moments, the electronic permittivity was typically 2% from the measured one, and at worst 35% too low."}, "notes": ["The indices and the reflectance, at normal incidence, hold well below the gap and above the vibrations, and the polarisability is by Clausius and Mossotti's relation. A single permittivity is a mean over directions, and the single index and the reflectance follow from the mean electronic permittivity. The principal indices are listed lowest first, and the birefringence is their spread.", "Tensors have x along a and y in the plane of a and b, and a Born tensor is that of the atom at its site's listed position, with a row for each direction of the field. An element's sites are numbered in the structure's order.", "The structure's stability wasn't tested in HSE06.", "The remaining notes are on the crystal's structure and ground state.", "The gap in r²SCAN+rVV10 is typically 20 to 30% too narrow, by our tests."], "caution": "Some of these results are doubtful; see the notes after them.", "values": {"electronic_permittivity": 7.1, "refractive_index": 2.66, "principal_refractive_indices": [2.661, 2.661, 2.673], "birefringence": 0.012, "reflectance_below_the_gap": 0.206, "electronic_polarisability_Å3_per_formula_unit": 13.5, "electronic_permittivity_tensor": [[7.08, 0, 0], [0, 7.08, 0], [0, 0, 7.14]], "born_charges_e": [{"site": "Na", "mean": 1.02, "tensor": [[1.12, 0, 0], [0, 0.99, 0], [0, 0, 0.95]]}, {"site": "Ba", "mean": 2.36, "tensor": [[2.02, 0, 0], [0, 2.51, 0], [0, 0, 2.55]]}, {"site": "P1", "mean": -3.17, "tensor": [[-3.49, 0, 0], [0, -3.49, 0], [0, 0, -2.53]]}, {"site": "P2", "mean": -3.48, "tensor": [[-3.23, 0.14, 0], [-0.14, -3.23, 0], [0, 0, -3.98]]}]}, "structure": {"cell": {"a": 7.902, "c": 4.67}, "sites": [["Na", "3f", 0.2417, 0, 0], ["Ba", "3g", 0.5859, 0, 0.5], ["P", "1b", 0, 0, 0.5], ["P", "2c", "1/3", "2/3", 0]], "relaxed_in": "r²SCAN+rVV10", "starting_structure": "a measured one from the Crystallography Open Database"}, "ground_state": {"method": "r²SCAN+rVV10", "program": "dft", "energy_above_hull_meV_per_atom": 0, "magnetic_order": "none"}, "notes_on_the_results": {"notes": ["Where the gap without exact exchange is narrow or closed, as it is here, HSE06's electronic permittivity can be far off."]}, "run_times": {"this_property": ["HSE06 single point (9 atoms, 45 k-points): 15 s on 16 vCPUs (AMD EPYC).", "HSE06 DFPT permittivity and Born charges with their ground state (9 atoms, 45 k-points, 288-point k-mesh for the field's response in a reduced basis, 640-point k-mesh for the sum of the electric susceptibility, 12-point k-mesh for the exact exchange in that response): 8.6 min on 32 vCPUs (AMD EPYC).", "Together these used 4.6 vCPU-hours."]}}